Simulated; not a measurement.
{"formula": "Mn2GaCrO6", "space_group": "P1", "property": "magnetic ground state among collinear orders", "method": {"name": "r²SCAN+U (U = 1.7 eV on Mn and 1 eV on Cr)", "program": "dft", "known_error": "On oxides and halides with a U in our tests, it told rightly whether a magnet has a net moment or is an antiferromagnet in 158 of 184, missed measured ordered moments by 0.3 μB on average, and gave an order to 10 of 11 that really have none. Its competing phases and elements may have used one too. Put on one zero, their energies agreed within 0.13 meV per atom in nine of ten, but about one magnetic run in fifty ended in another state."}, "notes": ["The moments are spins alone, and a site's is that within a sphere whose radius is about 0.4 of its atom's shortest bond.", "A label such as Mn1 counts that element's sites, in the structure's order.", "In our tests on oxides, the gap in r²SCAN with a U missed measured ones by 0.5 eV on average, and was about as often too wide as too narrow."], "caution": "Some of these results are doubtful; see the notes after them.", "structure": {"cell": {"a": 4.979, "b": 5.032, "c": 5.335, "alpha": 64.53, "beta": 62.24, "gamma": 61.12}, "sites": [["Mn", "1a", 0, 0, 0], ["Mn", "1a", 0.4931, 0.5001, 0.5108], ["Ga", "1a", 0.1933, 0.2104, 0.3911], ["Cr", "1a", 0.693, 0.7009, 0.9131], ["O", "1a", 0.097, 0.4226, 0.6952], ["O", "1a", 0.28, 0.9275, 0.1903], ["O", "1a", 0.4078, 0.8046, 0.6984], ["O", "1a", 0.5839, 0.308, 0.2033], ["O", "1a", 0.8065, 0.0842, 0.7201], ["O", "1a", 0.8879, 0.5874, 0.2214]], "relaxed_in": "r²SCAN+U (U = 1.7 eV on Mn and 1 eV on Cr)", "starting_structure": "a calculated one from the Alexandria database"}, "values": {"magnetic_order": "antiferromagnetic", "kind_of_order_is_decided_in_this_method": true, "net_moment_μB_per_formula_unit": 0.0, "site_moments_μB": {"Mn1": [3.35, -3.35], "Mn2": [3.37, -3.37], "Cr": [2.39, -2.39]}, "list_of_orders": [{"order": "the ground state's order (spins opposed in all of the Cr–Mn2 pairs at 2.74 Å, all of the Cr–Mn1 pairs at 2.91 Å, all at 2.93 Å, none at 2.99 Å, half of the Mn1–Mn2 pairs at 3.67 Å, none at 3.71 Å and none at 3.76 Å)", "energy_meV_per_magnetic_atom": -3.3}, {"order": "Cr opposed to Mn (spins opposed in all of the Cr–Mn2 pairs at 2.74 Å, all of the Cr–Mn1 pairs at 2.91 Å, all at 2.93 Å, all at 2.99 Å, none of the Mn1–Mn2 pairs at 3.67 Å, none at 3.71 Å and none at 3.76 Å)", "energy_meV_per_magnetic_atom": -0.5}, {"order": "parallel spins", "energy_meV_per_magnetic_atom": 0}]}, "ground_state": {"method": "r²SCAN+U", "program": "dft", "energy_above_hull_meV_per_atom": 60}, "notes_on_the_results": {"notes": ["By their coarse meshes of k-points, the list's energies can be several meV off.", "Spins are opposed in all of the Cr–Mn2 pairs at 2.72 Å and in all of the Cr–Mn1 pairs at 2.88 Å. The spins form (011) layers 1.4 to 2.2 Å apart, two up and two down.", "This is the lowest state found from 32 collinear starts. The list's distances and energies, per Mn or Cr atom, are from rougher runs with fewer k-points, on the structure relaxed from parallel spins. With the two compared states relaxed and with the full k-points, this state lies 6.9 meV per Mn or Cr atom below parallel spins. In rougher runs, whose k-points may differ, another magnetic order has nearly the lowest one's energy, and a gap in r²SCAN+U that is about 0.7 eV narrower. The list leaves out further states, from +1.4 up.", "The electrons with a U may settle in several states, and this is the lowest that a search found in this cell."]}}